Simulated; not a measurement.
{"formula": "TlNiIO6", "space_group": "P312", "property": "band gap", "method": {"name": "HSE06, without phonons or spin–orbit coupling", "program": "dft", "known_error": "In our tests on 44 magnetic insulators of 3d metals, HSE06 missed the measured gap, mostly an edge of absorption, by 0.7 eV on average, and was usually too wide."}, "notes": ["Whether the gap is direct is judged in the zone of the magnetic cell, which is twice as large as the crystal's primitive cell and folds its bands.", "Spin–orbit coupling, which is left out, may narrow or close this gap.", "In our tests on 202 insulators with thallium, it took 0.15 eV off the gap in the median, and up to 1.0.", "HSE06 can hold up moments and open a false gap in a compound that is really a metal, as many with one d electron or a mixed valence are.", "HSE06 with spin–orbit coupling isn't set up here for magnets.", "The remaining notes are on the crystal's structure and ground state.", "Without a U, r²SCAN can turn an insulating oxide or halide with moments into a metal.", "r²SCAN can give a metal moments that are too large, or that the real one lacks, and can choose the wrong order."], "caution": "The crystal's structure or ground state is in some doubt; see the notes after the results.", "values": {"band_gap_eV": 0.85, "gap_type": "indirect, but nearly direct", "least_direct_gap_eV": 0.87, "band_gap_with_spin_orbit_eV": null}, "structure": {"cell": {"a": 5.148, "c": 4.744}, "sites": [["Tl", "1a", 0, 0, 0], ["Ni", "1d", "1/3", "2/3", 0.5], ["I", "1f", "2/3", "1/3", 0.5], ["O", "6l", 0.3731, 0.0176, 0.7233]], "relaxed_in": "r²SCAN", "starting_structure": "a calculated one from the Alexandria database"}, "ground_state": {"method": "r²SCAN", "program": "dft", "energy_above_hull_meV_per_atom": 0, "band_gap_eV": 0.0, "band_gap_with_spin_orbit_eV": 0.0, "magnetic_order": "antiferromagnetic", "kind_of_order_is_decided_in_this_method": false}, "notes_on_the_results": {"notes": ["The structure was relaxed as a metal's, since r²SCAN leaves it no gap.", "The remaining notes are on the crystal's structure and ground state.", "The magnetic order is undecided, since the lowest states are too close to rank with confidence."]}, "run_times": {"this_property": ["HSE06 single point with band energies, 3 runs (18 atoms, 64 k-points, spin-polarised): from 2.8 min (bands at 6 k-points) to 4.0 min (bands at 5 k-points) on 16 vCPUs (Intel Xeon), summing to 10 min.", "PBEsol+U single point, 2 runs (18 atoms, 12 k-points, spin-polarised): 8 to 9 s each on 4 vCPUs (Intel Xeon).", "PBEsol+U search for the lowest filling of the orbitals (18 atoms, 12 k-points, spin-polarised, light settings): 5 s on 4 vCPUs (AMD EPYC 9R45).", "Together these used 2.7 vCPU-hours."]}}